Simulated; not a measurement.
{"formula": "Fe3O4", "space_group": "Imma", "property": "a calculation that gave no result", "of": {"calculation": "a core-hole calculation", "settings": {"element": "O", "functional": "r2scan+u"}}, "method": {"name": "a core-hole calculation in r²SCAN+U, for the crystal as relaxed in r²SCAN+U (U = 2.5 eV on Fe)", "program": "dft"}, "notes": ["The remaining notes are on the crystal's structure and ground state.", "In our tests on oxides, the gap in r²SCAN with a U missed measured ones by 0.5 eV on average, and was about as often too wide as too narrow.", "r²SCAN+U can choose the wrong magnetic order, or give one to a crystal that really has none."], "structure": {"cell": {"a": 5.914, "b": 5.979, "c": 8.506}, "sites": [["Fe", "4a", 0, 0, 0], ["Fe", "4c", 0.25, 0.25, 0.25], ["Fe", "4e", 0, 0.25, 0.6309], ["O", "8h", 0, 0.0041, 0.2382], ["O", "8i", 0.2358, 0.25, 0.9982]], "relaxed_in": "r²SCAN+U (U = 2.5 eV on Fe)", "starting_structure": "a calculated one from the Materials Project"}, "ground_state": {"method": "r²SCAN+U", "program": "dft", "energy_above_hull_meV_per_atom": 0, "magnetic_order": "ferrimagnetic"}, "notes_on_the_results": {"notes": ["The DFT code gave no binding energy, since with the hole the supercell's moments or occupations changed by more than it allows for a hole."]}, "run_times": {"this_calculation": ["r²SCAN+U single point (14 atoms, 64 k-points, spin-polarised): 58 s on 4 vCPUs (Intel Xeon).", "PBEsol+U DFPT permittivity and Born charges with their ground state (14 atoms, 200 k-points, 480-point k-mesh for the field's response in a reduced basis, spin-polarised): 3.6 min on 32 vCPUs (AMD EPYC).", "pydefect, image-charge correction: 1 s on 4 vCPUs (AMD EPYC).", "r²SCAN+U ΔSCF core-level binding energy from a ground state and a core-hole run, with its final state rejected (56 atoms, 16 k-points, spin-polarised): 4.0 min on 16 vCPUs (AMD EPYC).", "Together these used 3.1 vCPU-hours."]}}